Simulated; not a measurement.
{"series": "Loss of a proton from Y(III) with 1 × citrate, at a net charge of q", "what_changes": "the net charge q, by protons", "about": "These values are gathered from the members' own records, and the series may have further members that aren't given here. A pair of members is compared in the methods that have both. The methods disagree on it if two put it in opposite orders, each by more than any stated margin, and it's otherwise too close to tell if one is within that margin. Signs are counted likewise. A percentage is null where the mean size is within the margin. Agreement between methods doesn't show that they're right.", "quantities": [{"quantity": "pKa, with 12 outer waters", "methods_and_checks": ["Single points in def2-TZVPD and SMD water, with any CCSD(T) in a local approximation (DLPNO) and near its basis limit, on B3LYP-D4's structures and vibrations of the lowest forms that a learned potential proposed, at 25 °C. Any CCSD(T) has ωB97M-V's outer waters. All methods share their arrangements, which scatter by about 6 kJ/mol a solute, so small differences between members may be chance. Against 183 pKa values of complexes and oxoacids that were measured, or follow from measured constants, ωB97M-V's values with 12 outer waters were 1.6 powers of ten off on average (26% of their mean size), with a mean error of −0.3. The other methods' average misses were: PBE0-D3(BJ) 2.2, r²SCAN-D4 2.6, CCSD(T) 2.1 (on 81). Between like-charged cases that differ only in the ion or the ligand, the 1548 changes were off by 55% of their measured mean size, and 90% of the 1221 of a power of ten or more had the right sign. Within one oxidation state, the 563 changes were off by 80% of their measured mean size, and 85% of the 362 of a power of ten or more had the right sign. The check of ωB97M-V, whose marks were 2 powers of ten, 50% and 85%, was missed. "], "members": [{"member": "q = +1", "note": "[Y(C₆H₆O₇)(H₂O)₅]⁺ ⇌ [Y(C₆H₅O₇)(H₂O)₅] + H⁺.", "ωB97M-V": 5.6, "PBE0-D3(BJ)": 3.7, "r²SCAN-D4": 3.8}, {"member": "q = 0", "note": "[Y(C₆H₅O₇)(H₂O)₅] ⇌ [Y(C₆H₄O₇)(H₂O)₅]⁻ + H⁺.", "ωB97M-V": 8.9, "PBE0-D3(BJ)": 8.8, "r²SCAN-D4": 7.2}], "agreement": {"margin": 0.5, "all methods": {"on_each_member's_sign": {"agree": 2, "disagree": 0}, "on_each_pair's_order": {"agree": 1, "disagree": 0}}, "PBE0-D3(BJ) against ωB97M-V": {"on_each_member's_sign": {"agree": 2, "disagree": 0}, "on_each_pair's_order": {"agree": 1, "disagree": 0}, "mean_difference": -1.0, "mean_absolute_difference_as_percent_of_the_mean_size": 13.8, "mean_absolute_difference_in_changes_between_members_as_percent_of_their_mean_size": 54.5}, "r²SCAN-D4 against ωB97M-V": {"on_each_member's_sign": {"agree": 2, "disagree": 0}, "on_each_pair's_order": {"agree": 1, "disagree": 0}, "mean_difference": -1.75, "mean_absolute_difference_as_percent_of_the_mean_size": 24.1, "mean_absolute_difference_in_changes_between_members_as_percent_of_their_mean_size": 3.0}}}, {"quantity": "pKa, with no outer waters", "methods_and_checks": ["Single points in def2-TZVPD and SMD water, with any CCSD(T) in a local approximation (DLPNO) and near its basis limit, on B3LYP-D4's structures and vibrations of the lowest forms that a learned potential proposed, at 25 °C. Each species' form was chosen by ωB97M-V, allowing for outer waters, and so needn't be its lowest without them, or in another method. Against 184 pKa values of complexes and oxoacids that were measured, or follow from measured constants, ωB97M-V's values with no outer waters were 3.7 powers of ten off on average (61% of their mean size), with a mean error of −1.6. The other methods' average misses were: PBE0-D3(BJ) 3.7, r²SCAN-D4 3.6, LC-ωPBE-D3(BJ) 3.8, CCSD(T) 4.3 (on 98). Between like-charged cases that differ only in the ion or the ligand, the 1583 changes were off by 91% of their measured mean size, and 87% of the 1256 of a power of ten or more had the right sign. Within one oxidation state, the 564 changes were off by 118% of their measured mean size, and 85% of the 363 of a power of ten or more had the right sign. The check of ωB97M-V, whose marks were 2 powers of ten, 50% and 85%, was missed. "], "members": [{"member": "q = +1", "note": "[Y(C₆H₆O₇)(H₂O)₅]⁺ ⇌ [Y(C₆H₅O₇)(H₂O)₅] + H⁺.", "ωB97M-V": 1.6, "PBE0-D3(BJ)": 3.3, "r²SCAN-D4": 2.2, "LC-ωPBE-D3(BJ)": 3.9}, {"member": "q = 0", "note": "[Y(C₆H₅O₇)(H₂O)₅] ⇌ [Y(C₆H₄O₇)(H₂O)₅]⁻ + H⁺.", "ωB97M-V": 11.9, "PBE0-D3(BJ)": 15.0, "r²SCAN-D4": 13.4, "LC-ωPBE-D3(BJ)": 15.3}], "agreement": {"margin": 0.5, "all methods": {"on_each_member's_sign": {"agree": 2, "disagree": 0}, "on_each_pair's_order": {"agree": 1, "disagree": 0}}, "PBE0-D3(BJ) against ωB97M-V": {"on_each_member's_sign": {"agree": 2, "disagree": 0}, "on_each_pair's_order": {"agree": 1, "disagree": 0}, "mean_difference": 2.4, "mean_absolute_difference_as_percent_of_the_mean_size": 35.6, "mean_absolute_difference_in_changes_between_members_as_percent_of_their_mean_size": 13.6}, "r²SCAN-D4 against ωB97M-V": {"on_each_member's_sign": {"agree": 2, "disagree": 0}, "on_each_pair's_order": {"agree": 1, "disagree": 0}, "mean_difference": 1.05, "mean_absolute_difference_as_percent_of_the_mean_size": 15.6, "mean_absolute_difference_in_changes_between_members_as_percent_of_their_mean_size": 8.7}, "LC-ωPBE-D3(BJ) against ωB97M-V": {"on_each_member's_sign": {"agree": 2, "disagree": 0}, "on_each_pair's_order": {"agree": 1, "disagree": 0}, "mean_difference": 2.85, "mean_absolute_difference_as_percent_of_the_mean_size": 42.2, "mean_absolute_difference_in_changes_between_members_as_percent_of_their_mean_size": 10.7}}}]}